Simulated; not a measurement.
{"formula": "CdZnS2", "space_group": "Pmn2_1", "property": "orbital make-up of the electronic states", "method": {"name": "r²SCAN, with Löwdin's projections of the states", "program": "our DFT code", "known_error": "In our tests on 61 crystals, our DFT code and VASP agreed within 0.05 eV on a centre and 1 point on a share nine times in ten, but another choice of orbitals often changes a share by 10 to 60% of itself, and typically moves a centre by 0.1 eV, or by 0.3 for an early metal's d and 0.7 for a metal's p."}, "notes": ["Our DFT code projects the states on free atoms' orbitals, made orthogonal by Löwdin's method, and our own script averages over energy, so counts and shares are approximate.", "A shell's centre is the mean energy of the middle 80% of its filled states, over all its element's atoms, and its marks are the means around their 10% and 90% points. Its count includes its share of the bonds, so a formally empty shell has one too.", "In our tests against measurement (in arXiv:1505.05245 and arXiv:2007.11150), r²SCAN put the d states of Zn and Cd 1.6 to 3.2 eV too high.", "Energies are from the valence-band top, and states are counted down to −17 eV. A shell may have gaps between its marks, so its centre is a mean and needn't be a level. Weight in a distant band can pull a mark far out, and the centre too.", "The shares of the highest filled and the lowest empty state are means over any states that are degenerate with them. Those within 0.3 eV can differ, since a flatter band nearby can outweigh that state.", "The remaining notes are on the crystal's structure and ground state.", "The gap in r²SCAN is typically 20 to 30% too narrow, by our tests."], "caution": "Some of these results are doubtful; see the notes after them.", "values": {"filled_shells": {"Cd 4d": {"electrons_per_atom": 10.0, "centre_eV": -7.7, "lower_mark_eV": -7.9, "upper_mark_eV": -7.1}, "Zn 3d": {"electrons_per_atom": 10.0, "centre_eV": -6.12, "lower_mark_eV": -6.4, "upper_mark_eV": -5.4}, "S 3p": {"electrons_per_atom": 5.2, "centre_eV": -2.32, "lower_mark_eV": -5.3, "upper_mark_eV": -0.8}}, "shares_within_0.3_eV_of_the_valence_band_top_percent": {"S 3p": 90, "Cd 4d": 5, "Zn 3d": 3, "the rest": 2}, "shares_within_0.3_eV_of_the_conduction_band_bottom_percent": {"S 3p": 7, "the rest": 92}, "shares_of_the_highest_filled_state_percent": {"S 3p": 91, "Cd 4d": 5, "Zn 3d": 3, "the rest": 1}, "shares_of_the_lowest_empty_state_percent": {"S 3p": 1, "the rest": 99}}, "structure": {"cell": {"a": 3.956, "b": 6.984, "c": 6.455}, "sites": [["Cd", "2a", 0, 0.0945, 0], ["Zn", "2a", 0, 0.4223, 0.4976], ["S", "2a", 0, 0.1053, 0.608], ["S", "2a", 0, 0.4367, 0.1322]], "relaxed_in": "r²SCAN", "starting_structure": "a calculated one from the Alexandria database"}, "ground_state": {"method": "r²SCAN", "program": "our DFT code", "energy_above_hull_meV_per_atom": 21, "magnetic_order": "none"}, "notes_on_the_results": {"notes": ["The rest of the states lies in shells that aren't named, such as most elements' outer s, or in no orbital, as between the atoms. At the conduction-band bottom it is so large that the named shells are a poor description. Most metals' empty p shells aren't projected on, so their neighbours' counts and shares take in part of that weight.", "The remaining notes are on the crystal's structure and ground state.", "Another structure of this formula, one built by analogy in space group I-42d, lies 13 meV per atom below the crystal."]}, "run_times": {"this_property": ["Our DFT code, r²SCAN single point with density of states (8 atoms, 112 k-points, 1,008-point k-mesh for the density of states): 14 s on 16 vCPUs (AMD EPYC)."]}}